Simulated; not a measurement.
{"formula": "Ba3MgPt2O9", "space_group": "P6_3/mmc", "property": "Raman spectrum", "method": {"name": "harmonic modes at Γ, from force constants by displacements in r²SCAN", "program": "The DFT code, with our own scripts for the modes and their symmetries", "known_error": "In our tests on 8 metals, half of 23 measured Raman lines were met within 2.1%, but three were 13 to 15% off."}, "notes": ["Only a few kinds of bond are examined in naming a mode's motion, so it may also stretch others.", "The lines' areas aren't calculated.", "Scattering by magnons is left out.", "The k-points can move a metal's low modes far: in our tests a denser mesh raised one by half in one metal, and made a large imaginary one real in another.", "The values leave out spin–orbit coupling.", "The remaining notes are on the crystal's structure and ground state.", "Without a U, r²SCAN can turn an insulating oxide or halide with moments into a metal.", "r²SCAN can give a metal moments that are too large, or that the real one lacks, and can choose the wrong order."], "caution": "Some of these results are doubtful; see the notes after them.", "values": {"lines_allowed_by_symmetry": 19, "strongest_line_cm-1": null, "strongest_line_percent_of_area": null, "strongest_line_efficiency_1e-9_per_cm_per_sr": null, "total_efficiency_1e-9_per_cm_per_sr": null, "lines": [{"frequency_cm-1": 51, "symmetry": "E2g", "kinetic_energy_and_motion": "Ba 46%, Pt 42%"}, {"frequency_cm-1": 69, "symmetry": "E1g", "kinetic_energy_and_motion": "O 40%, Pt 39%, Ba 21%"}, {"frequency_cm-1": 96, "symmetry": "A1g", "kinetic_energy_and_motion": "Ba 99%"}, {"frequency_cm-1": 111, "symmetry": "E2g", "kinetic_energy_and_motion": "Ba 94%"}, {"frequency_cm-1": 115, "symmetry": "E1g", "kinetic_energy_and_motion": "Ba 79%"}, {"frequency_cm-1": 120, "symmetry": "E2g", "kinetic_energy_and_motion": "Ba 59%, Pt 30%"}, {"frequency_cm-1": 171, "symmetry": "E2g", "kinetic_energy_and_motion": "O 94%"}, {"frequency_cm-1": 217, "symmetry": "A1g", "kinetic_energy_and_motion": "Pt 81%, O 18%"}, {"frequency_cm-1": 240, "symmetry": "E1g", "kinetic_energy_and_motion": "O 60%, Pt 40%"}, {"frequency_cm-1": 299, "symmetry": "E2g", "kinetic_energy_and_motion": "O 100%"}, {"frequency_cm-1": 307, "symmetry": "E1g", "kinetic_energy_and_motion": "O 97%"}, {"frequency_cm-1": 350, "symmetry": "A1g", "kinetic_energy_and_motion": "O 89%"}, {"frequency_cm-1": 366, "symmetry": "E2g", "kinetic_energy_and_motion": "O 93%"}, {"frequency_cm-1": 445, "symmetry": "E1g", "kinetic_energy_and_motion": "O 95%; stretches Pt–O"}, {"frequency_cm-1": 524, "symmetry": "E2g", "kinetic_energy_and_motion": "O 93%; stretches Pt–O"}, {"frequency_cm-1": 582, "symmetry": "A1g", "kinetic_energy_and_motion": "O 96%; stretches Pt–O"}, {"frequency_cm-1": 608, "symmetry": "E1g", "kinetic_energy_and_motion": "O 96%; stretches Pt–O"}, {"frequency_cm-1": 609, "symmetry": "E2g", "kinetic_energy_and_motion": "O 94%; stretches Pt–O"}, {"frequency_cm-1": 721, "symmetry": "A1g", "kinetic_energy_and_motion": "O 96%; stretches Pt–O"}], "optical_modes_by_where_symmetry_allows_them": {"Raman": "5A1g + 6E1g + 8E2g", "infrared": "6A2u + 8E1u", "neither Raman nor infrared": "A1u + 2A2g + 6B1g + 2B1u + B2g + 6B2u + 7E2u"}}, "structure": {"cell": {"a": 5.774, "c": 14.391}, "sites": [["Ba", "2b", 0, 0, 0.25], ["Ba", "4f", "1/3", "2/3", 0.085], ["Mg", "2a", 0, 0, 0], ["Pt", "4f", "1/3", "2/3", 0.6549], ["O", "6h", 0.516, 0.032, 0.25], ["O", "12k", 0.1699, 0.3398, 0.5809]], "relaxed_in": "r²SCAN", "starting_structure": "a guess, made by putting other elements into another crystal's structure, and relaxing or resizing it with learned potentials"}, "ground_state": {"method": "r²SCAN", "program": "dft", "energy_above_hull_meV_per_atom": 0, "magnetic_order": "ferromagnetic"}, "notes_on_the_results": {"notes": ["In r²SCAN the crystal has no gap, so any laser would be in resonance.", "A separate calculation of its harmonic spectrum, by frozen waves, found no imaginary mode at its own wavevectors.", "The remaining notes are on the crystal's structure and ground state.", "The Pt ions lie on a symmetry axis and, by a rough count from the net moment, may have their d level partly filled. Uniform strains that split it led to no clearly lower state, but no run started from a Jahn–Teller distortion that alternates from ion to ion. So r²SCAN could have missed a gap that needs such a distortion, or an order of the orbitals or charges.", "The ground state's Fermi level lies about 0.4 eV below a gap of about 1.9 eV, with 4 holes between them for every 30 atoms.", "The moments vanish in a run with spin–orbit coupling, so the magnetic order that is given may exist only without it."]}, "run_times": {"this_property": ["r²SCAN finite-difference Γ-point phonons with their ground state (30 atoms, 324 k-points, spin-polarised): 90 min on 16 vCPUs (Intel Xeon)."]}}